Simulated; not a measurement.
{"title": "InCl(g) → InCl*, on GaP(001)-2×4 with mixed dimers", "sort": "adsorption of a growth species", "process": "epitaxy on GaP from the vapour, or its doping, pretreatment or contamination", "equation": "InCl(g) → InCl*", "surface": "GaP(001)-2×4 with mixed dimers: one Ga–P dimer on a whole layer of paired Ga atoms. It is clean. In the equation, * marks a group on the surface.", "molecules": ["indium monochloride"], "series": [{"series": "adsorption of a growth species, as the reaction changes (crystal: GaP; face: (001)-2×4 with mixed dimers; cover: none)", "what_changes": "the reaction", "here": "InCl(g) → InCl*"}, {"series": "adsorption of a growth species, as the crystal changes (reaction: InCl(g) → InCl*; face: (001)-2×4 with mixed dimers; cover: none)", "what_changes": "the crystal", "here": "GaP"}, {"series": "adsorption of a growth species, as the face changes (reaction: InCl(g) → InCl*; crystal: GaP; cover: none)", "what_changes": "the face", "here": "(001)-2×4 with mixed dimers"}], "method": {"slab": "The slab has 7 atomic layers, and was built at the bulk's r²SCAN+rVV10 lattice constants. Its lowest two layers are held, as is the underside's ending of H on three dangling bonds in four. The top's reconstruction and cover were chosen, and weren't tested against others. For this record DFT relaxed all but the 56 held atoms of the slab's 124 (Ga₅₀P₅₀H₂₄), in a periodic cell of 15.38 by 15.38 Å at 90° (2.36 nm²) that is 25 Å high. Any DFT that went into making the slab beforehand, as for its lattice constants, was done in our DFT code, another plane-wave PAW code.", "dft": "Plane-wave PAW DFT in VASP 6.6.1, with a cutoff of 500 eV, the single k-point (0.25, 0.25), Gaussian smearing of 0.02 eV and a dipole correction. Each gas is one molecule in a box, at the same cutoff. The PAW datasets are VASP's Cl_h, Ga_d, H_GW, In_d and P_h, whose projectors are applied in real space on slabs. Structures were converged on r²SCAN+rVV10's own forces, to 0.03 eV/Å unless a doubt says otherwise, by our optimiser, in which a learned potential only chooses the next point. Each energy is then a single point from a fresh start, with its total moment held at a whole number. Where a closed shell on a slab had orbitals that polarise easily, or a narrow gap, a start with opposed moments was tried too, and a triplet if that won, if the gap was narrow or, in r²SCAN+rVV10, if one atom had filled and empty levels close together. A molecule with a small gap was tried at other total moments. Other methods began from r²SCAN+rVV10's moments, and on a slab kept an open shell's total. The lowest state is given, and that search can miss a lower one. The values in HSE06-D3(BJ), rev-vdW-DF2 and RPBE are such single points on r²SCAN+rVV10's structures, and not those methods' own minima or saddles. RPBE has no dispersion term, so can put a state that dispersion binds, as it does a large adsorbed molecule, far too high. Short launches in RPBE start each run, seed its spins, and print the charges of r²SCAN+rVV10's orbitals, which they then hold still. Their energies and forces, of which VASP can warn, aren't used.", "search": "Where a state's sites or forms were searched, that was done with the potential PET-MAD (PET-MAD-S 1.6, learned from r²SCAN without spin), with D3(BJ) added. DFT relaxed the lowest few, and its lowest is given, passing over any that were seen to have split or swapped atoms. A lower form may exist."}, "known_errors": ["This sort of step hasn't been checked against measurements. Where 17 of our saddles' energies from the gas were set against experiments, mostly for small molecules on silicon and metals, r²SCAN+rVV10 was off by 0.38 eV on average (70% of their mean size), and too low in 16. On the same structures the error was 0.30 eV (55%) in rev-vdW-DF2, 0.28 eV (51%) in RPBE. These checks, and any counts of repeated searches, are from calculations in our DFT code, another code. On our DFT code's structures for 81 cases, VASP's barriers and energies differed from that code's by a mean 0.016 eV in r²SCAN+rVV10 (1.4% of their mean size), by 0.009 eV or less in HSE06-D3(BJ) and RPBE (under 1%), and by 0.031 eV in rev-vdW-DF2 (3%). In the 38 quickest of 64 cases that were repeated whole, r²SCAN+rVV10's values differed by a median 0.013 eV (1%). But three of those searches ended with another path or site, and had values up to fourfold, or 1.5 eV, apart.", "In our DFT code, a finer k-mesh moved barriers and reaction energies by under 0.01 eV on average (under 1%), and by 0.17 eV at most.", "Energies are electronic ones, extrapolated to no smearing, with no zero-point, thermal or entropy terms and no spin–orbit coupling. They hold for this slab and coverage, and the slab's size wasn't varied for this case."], "values": [{"quantity": "adsorption energy", "definition": "The energy with the molecule in the lowest place that was found, less that of the surface and the molecule apart, so it's negative where it binds. No path from the gas was calculated.", "eV": {"r²SCAN+rVV10": -1.4, "HSE06-D3(BJ)": -1.52, "rev-vdW-DF2": -1.22, "RPBE": -0.62}, "agreement": "The slab's 3 methods with dispersion agree on the sign, and span 0.30 eV, or 21% of r²SCAN+rVV10's value. RPBE, without dispersion, has the same sign as r²SCAN+rVV10."}], "notes": ["HSE06-D3(BJ)'s exact exchange is on VASP's coarser grid (PRECFOCK = Fast). "], "states": {"about": "All of these are r²SCAN+rVV10's, unless a key names another method. An atom's number is its place in the cell, and a bonded neighbour is any atom within about 1.3 times the sum of the covalent radii, which at a saddle can be a mere contact. A slab's gap and edges are those of the whole thin slab at its k-points, surface states and underside included, so they aren't the material's own. Those points omit Γ, so they can overstate even the slab's gap, and serve only to compare states. Where a molecule has no bound empty level, its LUMO is a state of its box. The dipole is the whole cell's, and is positive where its positive end is on top. Bader's charges are from VASP's smooth valence density, in basins that critic2 found, and in tests lay up to 0.23 e from those of our DFT code (about 6% of Si's, and 10% of H's). ", "each": [{"state": "the surface", "formula": "Ga₅₀P₅₀H₂₄", "forms_relaxed_by_dft": 1, "gap_eV": {"r²SCAN+rVV10": 1.48, "HSE06-D3(BJ)": 1.93}, "band_edges_from_the_vacuum_eV": {"r²SCAN+rVV10": {"highest_filled": -4.89, "lowest_empty": -3.42}, "HSE06-D3(BJ)": {"highest_filled": -5.05, "lowest_empty": -3.12}}, "dipole_e_Å": -0.29}, {"state": "InCl in the gas", "formula": "InCl", "bonded_neighbours_Å": {"In1": "Cl2 2.42", "Cl2": "In1 2.42"}, "bader_charges_e": {"In1": 0.67, "Cl2": -0.67}, "homo_lumo_gap_eV": {"r²SCAN+rVV10": 4.28, "HSE06-D3(BJ)": 4.71}}, {"state": "InCl on the surface", "formula": "Ga₅₀InP₅₀H₂₄Cl", "forms_relaxed_by_dft": 8, "bonded_neighbours_Å": {"In125": "Cl126 2.73, Ga11 3.09, P1 3.18", "Cl126": "Ga2 2.34, In125 2.73"}, "bader_charges_e": {"In125": 0.6, "Cl126": -0.65}, "gap_eV": {"r²SCAN+rVV10": 1.48, "HSE06-D3(BJ)": 1.93}, "band_edges_from_the_vacuum_eV": {"r²SCAN+rVV10": {"highest_filled": -4.97, "lowest_empty": -3.49}, "HSE06-D3(BJ)": {"highest_filled": -5.13, "lowest_empty": -3.2}}, "dipole_e_Å": -0.38, "positions_Å": "P1 7.77 1.51 15.06; Ga2 7.66 6.70 15.03; Ga11 9.79 5.83 13.80; In125 9.39 3.97 16.23; Cl126 7.66 5.85 17.20"}]}, "run_times": ["relaxations with the learned potential PET-MAD and D3(BJ) (126 atoms): 287 s on 8 vCPUs (AMD EPYC).", "r²SCAN+rVV10 relaxation in VASP, with the learned potential PET-MAD choosing the steps, 9 runs (124 to 126 atoms): 1,681 to 13,747 s each on 32 vCPUs (AMD EPYC, Intel Xeon).", "r²SCAN+rVV10 single point in VASP, after a rough start in RPBE, 9 runs (124 to 126 atoms): 532 to 1,007 s each on 32 vCPUs (AMD EPYC, Intel Xeon).", "rev-vdW-DF2 single point in VASP, after a rough start in RPBE, 2 runs (124 to 126 atoms): 825 to 837 s each on 16 vCPUs (AMD EPYC).", "RPBE single point in VASP, after a rough start in RPBE, 2 runs (124 to 126 atoms): 680 to 713 s each on 16 vCPUs (AMD EPYC).", "HSE06-D3(BJ) single point in VASP, after a rough start in RPBE, 2 runs (124 to 126 atoms): 3,948 to 4,520 s each on 32 vCPUs (AMD EPYC).", "r²SCAN+rVV10 relaxation of a molecule in VASP, with the learned potential PET-MAD choosing the steps (2 atoms): 108 s on 8 vCPUs (AMD EPYC).", "r²SCAN+rVV10 single point of a molecule in VASP, after a rough start in RPBE (2 atoms): 108 s on 8 vCPUs (Intel Xeon).", "rev-vdW-DF2 single point of a molecule in VASP, after a rough start in RPBE (2 atoms): 122 s on 8 vCPUs (AMD EPYC).", "RPBE single point of a molecule in VASP, after a rough start in RPBE (2 atoms): 47 s on 8 vCPUs (AMD EPYC).", "HSE06-D3(BJ) single point of a molecule in VASP, after a rough start in RPBE (2 atoms): 26 s on 8 vCPUs (AMD EPYC)."]}